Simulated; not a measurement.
{"formula": "Ti6VAl5", "space_group": "P2/m", "property": "relaxed structure and formation energy", "method": {"name": "r²SCAN", "program": "dft", "known_error": "On magnetic metals in our tests, it missed measured formation enthalpies by 0.08 eV per atom and volumes by 2% on average. Its competing phases and elements may have used any of our builds. Put on one zero, their energies agreed within 0.13 meV per atom in nine of ten, but about one magnetic run in fifty ended in another state."}, "notes": ["A learned potential took the relaxation's first steps, and DFT finished it. No distortion of lower symmetry was looked for, except any that an order of spins or orbitals brings, so the crystal may be unstable against one.", "The hull is built from a list of measured and predicted phases of these elements, in the same method. Most of those were relaxed by a learned potential and then loosely by DFT, which in a few left the potential's cell as it was.", "In our tests the cohesive energies of 22 transition metals missed by 0.4 eV per atom on average, and a compound carries its elements' errors in proportion.", "The states at the Fermi level are averaged over about 0.1 eV.", "A label such as Ti1 counts that element's sites, in the structure's order.", "The formation energy is relative to ω-Ti (lower in r²SCAN than its usual form), bcc V and fcc Al.", "Our list of phases has no other structure of this formula, so none was compared.", "r²SCAN can give a metal moments that are too large, or that the real one lacks, and can choose the wrong order."], "values": {"formation_energy_eV_per_atom": -0.376, "energy_above_hull_meV_per_atom": 17, "cohesive_energy_eV_per_atom": 4.6, "band_gap_eV": 0.0, "states_at_fermi_level_per_eV_per_atom": 0.57, "unenhanced_sommerfeld_coefficient_mJ_per_K2_per_mol_of_atoms": 1.34, "density_g_per_cm3": 4.05, "volume_Å3_per_atom": 16.17, "magnetic_order": "antiferromagnetic", "kind_of_order_is_decided_in_this_method": true, "net_moment_μB_per_formula_unit": 0.0, "dimensions_of_bonding": 3, "is_polar": false, "nearest_neighbours_Å": {"Ti–Ti": 2.76, "Ti–V": 2.78, "Al–Al": 2.79, "Ti–Al": 2.8}, "neighbours": {"Ti1": "4 Ti (1 at 2.76, 2 at 2.86 and 1 at 2.91 Å), 6 Al (2 at 2.81 and 4 at 2.86 Å) and 2 V at 2.82 Å [cuboctahedron]", "Ti2": "1 V at 2.78 Å, 4 Ti at 2.79 to 2.88 Å and 7 Al at 2.80 to 2.88 Å [cuboctahedron]", "V": "8 Ti (4 at 2.78 and 4 at 2.82 Å) and 4 Al (2 at 2.83 and 2 at 2.86 Å) [cuboctahedron]", "Al1": "8 Ti (4 at 2.81 and 4 at 2.86 Å), 2 V at 2.83 Å and 2 Al at 2.88 Å [cuboctahedron]", "Al2": "8 Ti at 2.80 to 2.87 Å, 3 Al at 2.83 Å and 1 V at 2.86 Å [cuboctahedron]", "Al3": "4 Al (1 at 2.79, 2 at 2.83 and 1 at 2.88 Å) and 8 Ti at 2.83 to 2.88 Å [cuboctahedron]"}, "lowest_mixture_of_other_formulas": [{"formula": "TiAl", "space_group": "P4/mmm", "share_of_atoms": 0.667, "formation_energy_eV_per_atom": -0.444, "structure_is_from": "the Materials Project"}, {"formula": "Ti3Al", "space_group": "P6_3/mmc", "share_of_atoms": 0.222, "formation_energy_eV_per_atom": -0.296, "structure_is_from": "the Materials Project"}, {"formula": "V3Al", "space_group": "Fm-3m", "share_of_atoms": 0.111, "formation_energy_eV_per_atom": -0.278, "structure_is_from": "our own calculations"}], "energy_above_that_mixture_meV_per_atom": 17}, "structure": {"cell": {"a": 4.917, "b": 5.666, "c": 6.966, "beta": 90.48}, "sites": [["Ti", "2i", 0, 0.2433, 0], ["Ti", "4o", 0.3434, 0.2461, 0.6711], ["V", "1d", 0.5, 0, 0], ["Al", "1e", 0.5, 0.5, 0], ["Al", "2m", 0.163, 0, 0.3332], ["Al", "2n", 0.1618, 0.5, 0.3361]], "relaxed_in": "r²SCAN", "before_relaxation": {"source": "a calculated one from the Alexandria database", "space_group": "P2/m", "cell": {"a": 4.821, "b": 5.766, "c": 6.939, "beta": 92.9}, "sites": [["Ti", "2i", 0, 0.2456, 0], ["Ti", "4o", 0.3447, 0.2471, 0.6721], ["V", "1d", 0.5, 0, 0], ["Al", "1e", 0.5, 0.5, 0], ["Al", "2m", 0.1622, 0, 0.331], ["Al", "2n", 0.1611, 0.5, 0.3375]]}}, "notes_on_the_results": {"notes": ["The relaxed crystal is itself among the listed phases, one from Alexandria."]}, "run_times": {"relaxation_and_ground_state": ["The learned potential PET-OMat, first guess at the structure, which DFT may not use (12 atoms): 8 s on 4 vCPUs (AMD EPYC).", "r²SCAN single point (12 atoms, 48 k-points, spin-polarised): 2.9 min on 4 vCPUs (AMD EPYC).", "r²SCAN single point (12 atoms, 168 k-points, spin-polarised, light settings): 81 s on 16 vCPUs (AMD EPYC).", "r²SCAN relaxation, 2 runs (spin-polarised): 45 s (24 atoms, 96 k-points, 6 steps) and 47 s (12 atoms, 224 k-points, 7 steps) on 16 vCPUs (AMD EPYC).", "r²SCAN single point (12 atoms, 168 k-points, light settings): 17 s on 4 vCPUs (AMD EPYC).", "r²SCAN single point, 15 runs (spin-polarised): from 8 s (12 atoms, 180 k-points, light settings) to 29 s (24 atoms, 210 k-points) on 16 vCPUs (AMD EPYC), summing to 3.7 min.", "r²SCAN single point with band energies (24 atoms, 210 k-points, bands at 204 k-points, spin-polarised): 68 s on 16 vCPUs (AMD EPYC).", "Together these used 2.3 vCPU-hours."]}}